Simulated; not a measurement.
{"formula": "RuZn4", "space_group": "I4/m", "property": "relaxed structure and formation energy", "method": {"name": "r²SCAN", "program": "dft", "known_error": "On alloys and other crystals with few anions or none in our tests, it missed measured formation enthalpies by 0.05 eV per atom and volumes by 1.5% on average. Its competing phases and elements may have used any of our builds. Put on one zero, their energies agreed within 0.13 meV per atom in nine of ten, but about one magnetic run in fifty ended in another state."}, "notes": ["A learned potential took the relaxation's first steps, and DFT finished it. No distortion of lower symmetry was looked for, except any that an order of spins or orbitals brings, so the crystal may be unstable against one.", "The hull is built from a list of measured and predicted phases of these elements, in the same method. Most of those were relaxed by a learned potential and then loosely by DFT, which in a few left the potential's cell as it was.", "In our tests the cohesive energies of 22 transition metals missed by 0.4 eV per atom on average, and a compound carries its elements' errors in proportion.", "The states at the Fermi level are averaged over about 0.1 eV.", "The formation energy is relative to hcp Ru and hcp Zn.", "Our list of phases has no other structure of this formula, so none was compared."], "caution": "Some of these results are doubtful; see the notes after them.", "structure": {"cell": {"a": 6.282, "c": 3.452}, "sites": [["Ru", "2a", 0, 0, 0], ["Zn", "8h", 0.2028, 0.3959, 0]], "relaxed_in": "r²SCAN", "before_relaxation": {"source": "a calculated one from the Alexandria database", "space_group": "I4/m", "cell": {"a": 6.385, "c": 3.483}, "sites": [["Ru", "2a", 0, 0, 0], ["Zn", "8h", 0.2032, 0.3957, 0]]}}, "values": {"formation_energy_eV_per_atom": -0.088, "energy_above_hull_meV_per_atom": 81, "cohesive_energy_eV_per_atom": 2.52, "band_gap_eV": 0.0, "states_at_fermi_level_per_eV_per_atom": 0.27, "unenhanced_sommerfeld_coefficient_mJ_per_K2_per_mol_of_atoms": 0.62, "density_g_per_cm3": 8.84, "volume_Å3_per_atom": 13.63, "magnetic_order": "ferromagnetic", "kind_of_order_is_decided_in_this_method": false, "net_moment_μB_per_formula_unit": 0.15, "dimensions_of_bonding": 3, "is_polar": false, "nearest_neighbours_Å": {"Zn–Zn": 2.59, "Ru–Zn": 2.63}, "neighbours": {"Ru": "12 Zn (8 at 2.63 and 4 at 2.79 Å) [cuboctahedron]", "Zn": "9 Zn at 2.59 to 2.86 Å and 3 Ru (2 at 2.63 and 1 at 2.79 Å) [cuboctahedron]"}, "shortest_distances_of_other_pairs_Å": {"Ru–Ru": 3.45}, "lowest_mixture_of_other_formulas": [{"formula": "RuZn3", "space_group": "I4/mmm", "share_of_atoms": 0.533, "formation_energy_eV_per_atom": -0.175, "structure_is_from": "the Materials Project"}, {"formula": "RuZn6", "space_group": "Fm-3m", "share_of_atoms": 0.467, "formation_energy_eV_per_atom": -0.162, "structure_is_from": "OQMD"}], "energy_above_that_mixture_meV_per_atom": 81}, "notes_on_the_results": {"notes": ["The magnetic order is undecided, since the lowest states are too close to rank with confidence. DFT often gives a metal weak moments that the real one lacks, so this one's may not be real.", "Its electrons could fill whole bands, but these overlap the next by at least 0.74 eV."]}, "run_times": {"relaxation_and_ground_state": ["The learned potential PET-MAD, first guess at the structure, which DFT may not use (5 atoms): 13 s on 4 vCPUs (AMD EPYC).", "r²SCAN single point, 9 runs: from 5 s (5 atoms, 160 k-points, spin-polarised) to 23 s (5 atoms, 1,296 k-points, spin-polarised) on 4 vCPUs (Intel Xeon), summing to 1.8 min.", "r²SCAN single point, 2 runs (10 atoms, 324 k-points, spin-polarised, light settings): 13 to 14 s each on 16 vCPUs (Intel Xeon).", "r²SCAN relaxation (5 atoms, 648 k-points, spin-polarised, 6 steps): 17 s on 16 vCPUs (Intel Xeon).", "r²SCAN single point with band energies (5 atoms, 1,296 k-points, bands at 414 k-points, spin-polarised): 19 s on 16 vCPUs (Intel Xeon).", "Together these used 25 vCPU-minutes."]}}